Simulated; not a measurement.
{"formula": "Ag3NbCl8", "space_group": "C222", "property": "spin–orbit splittings at the band edges", "method": {"name": "r²SCAN with spin–orbit coupling", "program": "dft", "known_error": "In our tests on 11 semiconductors with no atom heavier than tellurium, r²SCAN's split-off energies were typically 5% under the measured ones (in Carrier and Wei, arXiv:cond-mat/0403409), while its gaps are usually too narrow, and its spin splittings have had only one test against measurement (Sakano et al., arXiv:1205.3005)."}, "notes": ["The bands, and so the gap, were made self-consistent with spin–orbit coupling, with no atom moved.", "Coordinates of k are in the reciprocal axes of the conventional cell.", "The remaining notes are on the crystal's structure and ground state.", "r²SCAN+rVV10 puts Cu's and Ag's filled d levels too high, so such a compound's gap is typically 1 to 2 eV too narrow, and can close."], "values": {"r²SCAN_gap_without_the_coupling_eV": 1.24, "r²SCAN_gap_with_the_coupling_eV": 1.21, "valence_top_at": "near k = (0.17, 0.5, 0.5)", "conduction_bottom_at": "zone-boundary point k = (0.5, 0.5, 0.5)", "valence_spin_splitting_meV": 5, "conduction_spin_splitting_meV": 0, "conduction_spin_splitting_coefficient_α_eV_Å": 0.05}, "structure": {"cell": {"a": 8.708, "b": 8.251, "c": 8.487}, "sites": [["Ag", "2a", 0, 0, 0], ["Ag", "4k", 0.25, 0.25, 0.8562], ["Nb", "2d", 0, 0, 0.5], ["Cl", "4g", 0, 0.2952, 0], ["Cl", "4h", 0, 0.2819, 0.5], ["Cl", "8l", 0.1955, 0.014, 0.3017]], "relaxed_in": "r²SCAN+rVV10", "starting_structure": "a calculated one from the Alexandria database"}, "ground_state": {"method": "r²SCAN+rVV10", "program": "dft", "energy_above_hull_meV_per_atom": 57, "magnetic_order": "none"}, "notes_on_the_results": {"notes": ["Without the coupling, neither edge is a threefold level that lies clear of the other bands, so no split-off energy is given.", "Spins at the valence edge: the band's two branches lie 5.3 meV apart. The edge is a valley away from the k-points at which time reversal makes them meet, so it has no linear coefficient. Of such points the band comes nearest to the edge at the zone-boundary point k = (0.5, 0.5, 0.5), 7.7 meV lower, near which its branches part by 2αk, with α of 0.15 eV Å along [0 0 1] and next to nothing across it.", "Spins at the conduction edge: the band's two branches lie within 1 meV of each other. Near the zone-boundary point k = (0.5, 0.5, 0.5) they part by 2αk, with a linear coefficient α of 0.05 eV Å roughly along [3 −1 0], under 0.05 along [0 0 1], and next to nothing at right angles to both. The spins mix Rashba's pattern with a radial one. Their component along any one axis makes up at most 85% of their squared length, with each direction of k weighted by its splitting squared. The points that are equivalent to it, or nearly, have other axes, and over them all the share is 48%. Rashba's pattern makes up 21% of the spins' squared length, with the same weights."]}, "run_times": {"this_property": ["r²SCAN single point, 2 runs (12 atoms): 9 s (32 k-points) and 18 s (144 k-points) on 4 vCPUs (Intel Xeon).", "r²SCAN single point with band energies (12 atoms, 32 k-points, bands at 60 k-points): 18 s on 16 vCPUs (Intel Xeon).", "r²SCAN single point with band energies, 2 runs (12 atoms, 32 k-points): 13 s (bands at 20 k-points) and 41 s (bands at 45 k-points) on 4 vCPUs (Intel Xeon).", "r²SCAN+SOC single point with band energies (12 atoms, 32 k-points, with a search for the band edges over many further k-points): 60 s on 16 vCPUs (Intel Xeon).", "Together these used 26 vCPU-minutes."]}}